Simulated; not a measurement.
{"formula": "Rb2WO4", "space_group": "C2/m", "property": "point defect", "of": {"defect": "Ba on Rb's site", "site": ["Rb", "4i", 0.0104, 0, 0.2368]}, "method": {"name": "HSE06 supercell at one k-point, with the atoms held where r²SCAN left them after a search in PBEsol, and corrected for its size", "program": "VASP 6.6.1, with our DFT code for the band gap and the permittivities, and pydefect 0.10.1 for the correction"}, "notes": ["Only the nearest neighbours are listed, so longer bonds may be left out.", "In such a compound of W, HSE06's gap may be too wide as well as too narrow, and the levels' depths err with it.", "The remaining notes are on the crystal's structure and ground state.", "In a wide-gap oxide of Ti, V, Nb, Ta, Mo or W, the gap in r²SCAN is typically 0 to 15% below the measured edge of absorption, by our tests."], "values": {"host_band_gap_eV": 6.17, "stable_charges": [1, 0], "further_charges_may_be_stable": true, "transition_levels": [{"charges": "+1/0", "above_valence_band_eV": 5.48, "below_conduction_band_eV": 0.7}]}, "structure": {"cell": {"a": 12.874, "b": 6.27, "c": 7.874, "beta": 115.82}, "sites": [["Rb", "4i", 0.0104, 0, 0.2368], ["Rb", "4i", 0.3444, 0, 0.2553], ["W", "4i", 0.3257, 0, 0.7774], ["O", "4i", 0.1746, 0, 0.6258], ["O", "4i", 0.4097, 0, 0.6472], ["O", "8j", 0.1421, 0.2681, 0.0782]], "relaxed_in": "r²SCAN", "starting_structure": "a measured one from the Crystallography Open Database"}, "ground_state": {"method": "r²SCAN", "program": "our DFT code", "energy_above_hull_meV_per_atom": 0, "magnetic_order": "none"}, "notes_on_the_results": {"notes": ["Charges from +1 to −1 were calculated, in a supercell of 56 atoms whose images lie 10.1 Å apart. There, at one mean-value k-point, away from Γ, VASP relaxed 13 defect structures with PBEsol, and then, with r²SCAN, the best at each charge that the defect held. A relaxation stops, often at its first step in the second functional, once it is predicted to gain under 4 meV more in the first or 8 meV in the second, and that gain is counted. One that runs out of steps may have up to 50 meV left. The size correction (after Kumagai and Oba) uses a static permittivity of 5.0 to 8.0 by axis. Of two sites it is on the one that is lowest at a charge of +1, by 0.01 eV in PBEsol. Its other charges were started only there, and on another site its levels may differ.", "VASP then ran HSE06 on two of the defect's structures and on the perfect cell, with the atoms held. Those are the states that were stable in r²SCAN or might become so, and the hybrid hasn't tested any other charge. The valence-band top is the perfect cell's highest level, moved by r²SCAN's step from its k-point to the true top, and the gap of 6.2 eV is HSE06's by our DFT code. These values leave out spin–orbit coupling, which hardly changes the ground state's gap.", "As the Fermi level rises through the gap, the defect's charge goes from +1 to 0. (+1/0) lies 5.48 eV above the valence-band top and 0.70 eV below the conduction-band bottom. No negative state was found to be stable in the gap (but no starting structure put a second electron into the first one's distortion).", "Counting from the valence-band top, the study from r²SCAN's energies, in the same gap, has (+1/0) at 4.47 eV. That study's energy at a charge of 0 isn't plain r²SCAN's, whose self-interaction tends to spread a carrier. The trapped electron's energy is taken from its orbital, as calculated in the same structure without that carrier.", "At a charge of +1, it has 8 O at 2.73 to 3.14 Å, where Rb had 8 O at 2.87 to 3.30 Å. At a charge of 0, with one unpaired electron and 77% of the atoms' spin on one W, it has 8 O at 2.61 to 3.32 Å, where Rb had 8 O at 2.87 to 3.30 Å.", "With self-interaction taken out, the study in r²SCAN traps an electron 1.71 eV from the conduction-band bottom, at a charge of 0. Methods can differ by half an eV or more on such a carrier, even on one structure."], "on_the_method": {"known_error": "Twenty donors' levels were 0.13 eV from measured ones on average, but the eight deeper than 0.1 eV were 0.3 off and the worst 1.2."}}, "run_times": {"this_property": ["Our DFT code, r²SCAN single point (14 atoms, 36 k-points): 11 s on 4 vCPUs (Intel Xeon Platinum 8259CL).", "Our DFT code, HSE06 single point with band energies (14 atoms, 3×3×3 k-mesh, bands at 3 k-points): 88 s on 16 vCPUs (Intel Xeon).", "Our DFT code, r²SCAN single point with band energies (14 atoms, 75 k-points, bands at 4 k-points): 16 s on 4 vCPUs (Intel Xeon 6975P-C).", "Our DFT code, r²SCAN DFPT Γ-point phonons, permittivity and Born charges with their ground state (14 atoms, 36 k-points, further k-points of its own for the field's response): 51 s on 4 vCPUs (Intel Xeon 6975P-C).", "pydefect, finite-size charge corrections, 20 runs: 1 to 3 s each on 4 vCPUs, summing to 43 s.", "Its runs, timed or not, include those on the perfect crystal, and the semilocal search for the defect's structures."]}}